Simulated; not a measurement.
{"formula": "Rb2CaI2Br2", "space_group": "I4/mmm", "property": "relaxed structure and formation energy", "method": {"name": "r²SCAN+rVV10", "program": "dft"}, "notes": ["A learned potential took the relaxation's first steps, and DFT finished it. No distortion of lower symmetry was looked for, except any that an order of spins or orbitals brings, so the crystal may be unstable against one.", "The values with spin–orbit coupling rest on a further run, with no atom moved. All the others leave it out.", "The hull is built from a list of measured and predicted phases of these elements, in the same method. Most of those were relaxed by a learned potential and then loosely by DFT, which in a few left the potential's cell as it was.", "The formation energy is relative to bcc Rb, fcc Ca, solid I₂ and solid Br₂.", "Our list of phases has no other structure of this formula, so none was compared.", "The gap of a halide in r²SCAN+rVV10 is typically 25 to 35% too narrow, by our tests.", "With spin–orbit coupling a gap in r²SCAN+rVV10 is usually too narrow, so it needn't be nearer the real one than the gap without."], "values": {"formation_energy_eV_per_atom": -1.975, "energy_above_hull_meV_per_atom": 7, "cohesive_energy_eV_per_atom": 3.37, "band_gap_eV": 4.54, "gap_is_direct": false, "least_direct_gap_eV": 4.56, "density_g_per_cm3": 3.63, "volume_Å3_per_atom": 40.87, "magnetic_order": "none", "formation_energy_with_spin_orbit_eV_per_atom": -1.965, "band_gap_with_spin_orbit_eV": 4.27, "least_direct_gap_with_spin_orbit_eV": 4.27, "dimensions_of_bonding": 3, "is_polar": false, "nearest_neighbours_Å": {"Ca–Br": 2.79, "Ca–I": 3.1, "Rb–I": 3.61}, "neighbours": {"Rb": "5 I (1 at 3.61 and 4 at 4.00 Å) and 4 Br at 3.73 Å", "Ca": "4 Br at 2.79 Å and 2 I at 3.10 Å [CaBr₄I₂ octahedron]", "I": "1 Ca at 3.10 Å and 5 Rb (1 at 3.61 and 4 at 4.00 Å)", "Br": "2 Ca at 2.79 Å (180° apart) and 4 Rb at 3.73 Å"}, "lowest_mixture_of_other_formulas": [{"formula": "Rb4CaI6", "space_group": "R-3c", "share_of_atoms": 0.524, "formation_energy_eV_per_atom": -1.766, "structure_is_from": "Alexandria"}, {"formula": "RbCaBr3", "space_group": "Cmcm", "share_of_atoms": 0.476, "formation_energy_eV_per_atom": -2.219, "structure_is_by_analogy": true}], "energy_above_that_mixture_meV_per_atom": 7}, "structure": {"cell": {"a": 5.582, "c": 18.363}, "sites": [["Rb", "4e", 0, 0, 0.3655], ["Ca", "2a", 0, 0, 0], ["I", "4e", 0, 0, 0.1689], ["Br", "4c", 0, 0.5, 0]], "relaxed_in": "r²SCAN+rVV10", "before_relaxation": {"source": "a calculated one from the Alexandria database", "space_group": "I4/mmm", "cell": {"a": 5.705, "c": 18.801}, "sites": [["Rb", "4e", 0, 0, 0.3633], ["Ca", "2a", 0, 0, 0], ["I", "4e", 0, 0, 0.1668], ["Br", "4c", 0, 0.5, 0]]}}, "notes_on_the_results": {"notes": ["Through its 2 I and 4 Br, Ca shares corners with 4 Ca (Ca–Br–Ca 180°). That count leaves out Rb.", "No moments survive from a start with parallel spins.", "The band gap is indirect, from the zone-boundary point k = (0.5, 0.5, 0) to Γ. The least direct gap lies at Γ. Here k is in the reciprocal axes of the conventional cell."], "on_the_method": {"known_error": "On compounds with a large volume per atom in our tests, it missed measured formation enthalpies by 0.06 eV per atom and volumes by 1.7% on average. Its competing phases and elements may have used any of our builds. Put on one zero, their energies agreed within 0.13 meV per atom in nine of ten, but about one magnetic run in fifty ended in another state."}}, "run_times": {"relaxation_and_ground_state": ["The learned potential PET-MAD, first guess at the structure, which DFT may not use (7 atoms): 11 s on 4 vCPUs (Intel Xeon).", "r²SCAN+rVV10 single point, 2 runs (7 atoms, 32 k-points): 7 s and 10 s (spin-polarised) on 4 vCPUs (Intel Xeon).", "r²SCAN+rVV10 relaxation (7 atoms, 32 k-points, 7 steps): 13 s on 4 vCPUs (Intel Xeon).", "r²SCAN+rVV10 relaxation (7 atoms, 147 k-points, 2 steps): 6 s on 16 vCPUs (AMD EPYC).", "r²SCAN+rVV10 single point with band energies, 2 runs (7 atoms, 32 k-points): 7 s (bands at 14 k-points) and 13 s (bands at 49 k-points) on 4 vCPUs (Intel Xeon).", "r²SCAN+rVV10+SOC single point with band energies, 2 runs (7 atoms, 32 k-points): 9 s (bands at 9 k-points) and 9 s (with a search for the band edges over many further k-points) on 16 vCPUs (AMD EPYC).", "Together these used 10 vCPU-minutes."]}}